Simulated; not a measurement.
{"formula": "TaRh6Pt5", "space_group": "Cmmm", "property": "Bader charges", "method": {"name": "r²SCAN, with Bader's analysis of the density", "program": "our DFT code", "known_error": "In our tests on over 100 crystals, our DFT code's and VASP's mean charges of an element differed by 0.01 e in the median, and by about 0.3 e at most, in perchlorates, where our DFT code's match a calculation with all the electrons."}, "notes": ["Sites are numbered by element in the order of the structure's list, and are given only where an element's atoms differ by 0.05 e or more.", "A Bader charge is not an oxidation state: in a salt it's usually smaller, and in an alloy it also counts how the atoms share the space.", "Our own script averages the atoms' charges, and gives any maximum of the density on a bond between two like atoms of a non-metal or metalloid to those atoms.", "Electrons between the atoms, as in an electride, count as an atom's unless the density has a maximum there.", "The values leave out spin–orbit coupling."], "values": {"mean_charges_e": {"Ta": 1.73, "Rh": -0.01, "Pt": -0.34}, "charges_of_unlike_sites_e": {"Rh1": -0.06, "Rh2": 0.02, "Pt1": -0.19, "Pt2": -0.5, "Pt3": -0.25}, "mean_basin_volumes_Å3": {"Ta": 11.4, "Rh": 14.0, "Pt": 16.1}}, "structure": {"cell": {"a": 3.892, "b": 11.652, "c": 7.737}, "sites": [["Ta", "2a", 0, 0, 0], ["Rh", "4l", 0, 0.5, 0.2443], ["Rh", "8n", 0, 0.1661, 0.2459], ["Pt", "2d", 0, 0, 0.5], ["Pt", "4i", 0, 0.3378, 0], ["Pt", "4j", 0, 0.3364, 0.5]], "relaxed_in": "r²SCAN", "starting_structure": "a calculated one from the Alexandria database"}, "ground_state": {"method": "r²SCAN", "program": "our DFT code", "energy_above_hull_meV_per_atom": 26, "magnetic_order": "none"}, "run_times": {"this_property": ["Our DFT code, r²SCAN single point with Bader charges (12 atoms, 540 k-points): 19 s on 16 vCPUs (Intel Xeon)."]}}